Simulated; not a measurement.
{"material": "amorphous SiO₂/largely crystalline HfO₂ with an oxide layer of 50% La and 50% Ra", "family": "dipole layers between amorphous silica and largely crystalline hafnia", "design": {"dopant": "La", "codopant": "Ra", "share": 50}, "added_cations_1e14_per_cm2": {"La": 3.63, "Ra": 3.63}, "method": "Learned potentials made this structure. NEP89 quenched the two films, and PET-MAD relaxed them, and then, with every mass set to 25 u, melted the middle of the stack at 5000 K, held it at 3200 K for 4.5 ps, cooled it to 1400 K in 9 ps and then to 100 K, and relaxed it. r²SCAN at 500 eV (PAW, Γ point, dipole correction) then relaxed it for up to 12 steps, towards 0.12 eV/Å. Atoms tagged 0 stayed where the potentials put them, and those tagged 2 moved as one body. The undoped stacks' and crystalline oxides' values were calculated beforehand in the DFT code, with the same PAW files. A threshold shift is the vacuum step of a blank, which is the same stack with a layer of HfO₂, less this stack's.", "check_against_measurements": "This method missed its check: for six elements, differences between mean shifts were 0.32 V off, where 0.25 was allowed and predicting no change gives 0.44. That supports a large change's direction, and not its size. The other quantities are unchecked. No measured shift was compared for Ra.", "limits": "There is no silicon channel, gate metal or fixed charge, and the layer was put at the interface by hand. The potentials have no explicit long-range electrostatics. PET-MAD's energies favour large dipoles more than r²SCAN's do, so it probably exaggerates differences between layers. The slab's free faces can set its gap. The melt's height is fixed by an assumed volume for each oxide, which the added thickness mostly repeats.", "note": "This is one small glass. Its step scatters from glass to glass by 0.6 to 1.2 V, depending on the layer, so only the mean of many is a prediction. A state's shares are as the DFT code divides it among the atoms, and another division would give other shares.", "zero_of_the_shifts": "The blank only adds HfO₂ to HfO₂, which should shift nothing, yet its vacuum step lies 0.26 ± 0.05 V from that of the stack with no layer, for an unknown cause. So the zero of these shifts is unsure by about that much, and those from the blank were mostly more negative than the measured ones.", "threshold_shift_of_all_cells_V": {"mean": -1.103, "standard_error": 0.084, "cells": 127, "mean_from_the_stack_with_no_layer": -0.842}, "r2SCAN": {"vacuum_step_hafnia_less_silica_eV": -1.513, "slab_gap_eV": 4.203, "highest_filled_state_shares": {"O": 0.92, "Si": 0.01, "Hf": 0.03, "Ra": 0.01, "La": 0.03}, "lowest_empty_state_shares": {"O": 0.39, "Si": 0.0, "Hf": 0.61, "Ra": 0.0, "La": 0.0}, "threshold_shift_V": 0.174, "largest_force_left_eV_per_angstrom": 0.091, "dopants": {"La": {"effective_coordination_number": 5.26, "oxygen_bond_angstrom": 2.407, "share_of_its_oxygens_on_Si": 0.48, "share_of_its_oxygens_on_Hf": 0.62}, "Ra": {"effective_coordination_number": 6.5, "oxygen_bond_angstrom": 2.831, "share_of_its_oxygens_on_Si": 0.52, "share_of_its_oxygens_on_Hf": 0.52}}, "Si_O_Si_bridges": 42, "oxygens_on_one_Si": 12, "O_O_bonds": 0}, "structure_from_the_learned_potentials": {"cell_angstrom": [10.5, 10.5, 30.0], "elements": "O Si O O O O Si O O O Si O O O Si O O Si O Si O Si O O O Si O Si Si O Si Si O O O O Si O O O O O Si O O O O O Si Si Si Si O O O O O O O O Si O O Si Si Si O O Si O Si O Hf O O O Hf Hf Hf O O O Hf Hf O O O Hf Hf O O Hf O O O O Hf O O Hf Hf Hf O O O O O O Hf O Hf O O O O O Hf O Hf Hf O Hf O Hf O O O O O O Hf O Hf O O O O O Hf Hf O O O O O O O Ra O Ra La La O La O O O Ra La O O Ra", "tags": "101011110110010110111010100010111101110000100001001010100100000101101100222222211122122112121111122112221122211121212121212121212211221212111211111111111111111111", "positions_angstrom": [[2.483, 2.519, 12.938], [9.276, 6.598, 8.844], [1.395, 10.126, 10.405], [2.996, 5.014, 5.127], [6.89, 9.911, 10.779], [9.823, 5.31, 14.669], [8.427, 5.168, 13.897], [10.303, 10.486, 12.576], [1.563, 6.036, 6.858], [8.681, 6.399, 10.307], [0.104, 0.403, 11.016], [9.256, 2.443, 7.412], [2.486, 1.594, 8.852], [0.406, 0.486, 15.226], [8.118, 1.306, 7.301], [9.283, 0.158, 10.136], [5.3, 6.525, 12.259], [5.619, 5.34, 8.398], [0.522, 1.957, 10.928], [2.774, 0.335, 9.864], [2.429, 3.577, 15.906], [3.418, 9.474, 7.381], [2.496, 5.042, 13.663], [8.483, 7.932, 8.326], [4.593, 0.986, 13.706], [4.455, 5.193, 5.83], [5.246, 6.572, 5.468], [1.819, 4.564, 6.194], [3.329, 1.129, 12.786], [4.248, 5.209, 7.488], [3.094, 4.863, 15.219], [0.365, 3.442, 10.317], [8.055, 6.583, 13.239], [9.286, 3.808, 10.538], [0.328, 7.123, 8.791], [6.674, 4.295, 11.507], [0.76, 10.125, 13.878], [1.4, 4.311, 11.254], [0.644, 3.569, 8.699], [4.739, 2.2, 7.544], [10.146, 8.079, 6.416], [4.772, 8.794, 6.805], [8.053, 3.451, 11.522], [6.522, 4.073, 7.879], [7.016, 1.912, 6.267], [3.622, 9.763, 8.984], [6.17, 6.789, 7.926], [3.576, 0.783, 11.206], [5.922, 2.996, 6.788], [5.887, 7.631, 6.553], [7.704, 0.652, 10.205], [8.675, 8.676, 6.9], [6.063, 6.534, 16.688], [8.685, 10.321, 6.949], [7.659, 1.89, 11.319], [0.257, 4.085, 6.091], [2.465, 3.141, 6.716], [8.551, 3.745, 13.046], [2.119, 8.528, 7.234], [7.323, 1.287, 8.715], [10.026, 3.853, 7.545], [3.101, 0.407, 6.648], [5.366, 3.873, 5.528], [5.282, 5.137, 11.466], [0.922, 7.451, 7.297], [6.032, 5.068, 16.009], [4.028, 4.171, 11.73], [9.201, 5.213, 7.945], [2.554, 4.028, 12.374], [5.258, 5.571, 9.912], [3.167, 1.871, 7.396], [7.318, 8.254, 6.062], [9.704, 2.385, 23.343], [8.349, 9.389, 24.804], [3.099, 5.885, 24.814], [8.349, 5.884, 24.805], [9.717, 5.884, 23.337], [7.048, 4.132, 24.443], [9.717, 9.386, 23.335], [3.788, 0.983, 18.918], [4.236, 2.335, 21.229], [3.899, 5.885, 21.09], [1.802, 7.635, 24.444], [7.054, 7.636, 24.435], [9.306, 7.69, 19.146], [8.291, 0.649, 22.853], [5.899, 2.387, 24.872], [3.03, 3.936, 20.763], [8.168, 7.688, 20.794], [3.041, 4.127, 22.862], [3.947, 3.886, 18.988], [1.794, 0.637, 24.451], [0.751, 9.175, 17.572], [1.765, 9.331, 21.028], [9.303, 0.411, 18.993], [8.879, 2.371, 16.287], [8.024, 0.467, 20.601], [0.647, 2.385, 24.873], [5.57, 4.133, 23.059], [9.621, 0.716, 16.881], [0.028, 5.933, 19.277], [4.465, 5.885, 23.341], [0.321, 4.133, 23.06], [5.909, 5.89, 24.863], [5.141, 1.401, 16.804], [9.358, 4.2, 19.034], [3.053, 7.637, 22.859], [5.569, 0.639, 23.059], [4.453, 2.386, 23.35], [1.697, 2.39, 21.091], [2.918, 0.647, 20.741], [1.325, 4.395, 19.668], [5.91, 9.384, 24.865], [3.257, 9.136, 16.424], [5.58, 7.637, 23.047], [0.675, 2.118, 17.639], [7.048, 0.638, 24.442], [9.565, 5.899, 21.182], [4.464, 9.387, 23.343], [2.234, 7.712, 17.402], [3.09, 2.388, 24.832], [3.116, 7.844, 20.744], [8.292, 4.126, 22.855], [8.118, 4.262, 20.687], [0.658, 5.889, 24.868], [9.475, 9.417, 21.211], [3.098, 9.388, 24.815], [4.261, 9.434, 21.162], [0.321, 0.64, 23.06], [3.04, 0.649, 22.864], [5.339, 2.403, 18.581], [3.812, 7.635, 18.76], [1.796, 4.132, 24.45], [8.341, 2.387, 24.822], [2.797, 6.309, 15.949], [0.332, 7.636, 23.05], [1.44, 7.41, 19.523], [8.304, 7.637, 22.85], [0.31, 2.467, 19.635], [0.309, 9.333, 19.588], [7.017, 9.202, 20.364], [0.657, 9.382, 24.866], [7.05, 6.088, 20.512], [9.2, 2.367, 21.027], [5.997, 3.993, 17.224], [0.487, 6.234, 17.347], [8.107, 10.093, 16.303], [6.838, 1.691, 14.695], [4.718, 4.797, 15.046], [5.882, 9.443, 17.858], [5.396, 5.71, 18.93], [0.08, 4.008, 16.361], [6.636, 1.106, 19.398], [2.774, 1.014, 16.712], [6.519, 3.665, 19.834], [2.285, 0.0, 13.396], [0.818, 8.562, 14.204], [3.562, 8.048, 13.908], [7.235, 7.683, 11.295], [1.244, 0.622, 19.525], [7.294, 4.751, 15.033], [9.323, 7.776, 15.638]]}, "structure_after_r2SCAN": {"cell_angstrom": [10.5, 10.5, 30.0], "elements": "O Si O O O O Si O O O Si O O O Si O O Si O Si O Si O O O Si O Si Si O Si Si O O O O Si O O O O O Si O O O O O Si Si Si Si O O O O O O O O Si O O Si Si Si O O Si O Si O Hf O O O Hf Hf Hf O O O Hf Hf O O O Hf Hf O O Hf O O O O Hf O O Hf Hf Hf O O O O O O Hf O Hf O O O O O Hf O Hf Hf O Hf O Hf O O O O O O Hf O Hf O O O O O Hf Hf O O O O O O O Ra O Ra La La O La O O O Ra La O O Ra", "tags": "101011110110010110111010100010111101110000100001001010100100000101101100222222211122122112121111122112221122211121212121212121212211221212111211111111111111111111", "positions_angstrom": [[2.433, 2.428, 12.874], [9.276, 6.598, 8.844], [1.369, 10.122, 10.321], [2.996, 5.014, 5.127], [6.871, 9.863, 10.742], [9.936, 5.226, 14.55], [8.533, 5.1, 13.799], [10.226, 10.427, 12.484], [1.563, 6.036, 6.858], [8.685, 6.377, 10.296], [0.064, 0.366, 10.948], [9.256, 2.443, 7.412], [2.486, 1.594, 8.852], [0.488, 0.44, 15.088], [8.118, 1.306, 7.301], [9.265, 0.113, 10.037], [5.303, 6.426, 12.257], [5.619, 5.34, 8.398], [0.474, 1.924, 10.896], [2.77, 0.333, 9.857], [2.58, 3.43, 15.762], [3.418, 9.474, 7.381], [2.556, 4.964, 13.59], [8.483, 7.932, 8.326], [4.444, 0.892, 13.81], [4.455, 5.193, 5.83], [5.246, 6.572, 5.468], [1.819, 4.564, 6.194], [3.266, 1.023, 12.77], [4.248, 5.209, 7.488], [3.237, 4.733, 15.11], [0.339, 3.409, 10.298], [8.105, 6.522, 13.198], [9.248, 3.76, 10.412], [0.328, 7.123, 8.791], [6.665, 4.216, 11.417], [0.698, 10.013, 13.761], [1.377, 4.27, 11.236], [0.644, 3.569, 8.699], [4.739, 2.2, 7.544], [10.146, 8.079, 6.416], [4.772, 8.794, 6.805], [8.053, 3.396, 11.436], [6.522, 4.073, 7.879], [7.016, 1.912, 6.267], [3.622, 9.763, 8.984], [6.17, 6.789, 7.926], [3.596, 0.756, 11.184], [5.922, 2.996, 6.788], [5.887, 7.631, 6.553], [7.693, 0.6, 10.18], [8.675, 8.676, 6.9], [6.23, 6.42, 16.554], [8.685, 10.321, 6.949], [7.673, 1.824, 11.3], [0.257, 4.085, 6.091], [2.465, 3.141, 6.716], [8.626, 3.707, 12.915], [2.119, 8.528, 7.234], [7.323, 1.287, 8.715], [10.026, 3.853, 7.545], [3.101, 0.407, 6.648], [5.366, 3.873, 5.528], [5.279, 5.059, 11.434], [0.922, 7.451, 7.297], [6.154, 4.958, 15.871], [4.025, 4.074, 11.65], [9.201, 5.213, 7.945], [2.556, 3.932, 12.316], [5.228, 5.563, 9.898], [3.167, 1.871, 7.396], [7.318, 8.254, 6.062], [9.807, 2.243, 23.166], [8.452, 9.246, 24.627], [3.202, 5.742, 24.637], [8.452, 5.742, 24.628], [9.82, 5.741, 23.16], [7.151, 3.99, 24.266], [9.82, 9.244, 23.158], [3.897, 0.837, 18.75], [4.359, 2.194, 21.062], [4.032, 5.737, 20.936], [1.905, 7.492, 24.267], [7.157, 7.493, 24.258], [9.446, 7.532, 18.964], [8.394, 0.506, 22.676], [6.002, 2.244, 24.695], [3.145, 3.795, 20.592], [8.304, 7.546, 20.606], [3.144, 3.985, 22.686], [4.055, 3.751, 18.827], [1.898, 0.494, 24.274], [0.883, 8.997, 17.427], [1.905, 9.182, 20.835], [9.42, 0.227, 18.816], [8.974, 2.286, 16.142], [8.137, 0.307, 20.386], [0.75, 2.243, 24.696], [5.673, 3.99, 22.882], [9.689, 0.617, 16.704], [0.166, 5.784, 19.11], [4.568, 5.743, 23.164], [0.424, 3.99, 22.883], [6.012, 5.748, 24.686], [5.22, 1.317, 16.644], [9.473, 4.065, 18.861], [3.156, 7.495, 22.682], [5.672, 0.497, 22.882], [4.556, 2.244, 23.173], [1.83, 2.242, 20.926], [3.034, 0.502, 20.556], [1.439, 4.245, 19.534], [6.013, 9.241, 24.688], [3.354, 8.982, 16.237], [5.683, 7.494, 22.87], [0.789, 1.977, 17.492], [7.151, 0.495, 24.265], [9.687, 5.757, 21.025], [4.567, 9.244, 23.166], [2.381, 7.572, 17.246], [3.194, 2.246, 24.655], [3.256, 7.701, 20.568], [8.395, 3.984, 22.678], [8.241, 4.11, 20.498], [0.761, 5.746, 24.69], [9.602, 9.258, 21.046], [3.201, 9.246, 24.638], [4.386, 9.293, 21.012], [0.424, 0.497, 22.883], [3.143, 0.506, 22.687], [5.441, 2.249, 18.427], [3.952, 7.506, 18.603], [1.899, 3.99, 24.273], [8.444, 2.244, 24.646], [2.955, 6.155, 15.858], [0.434, 7.493, 22.873], [1.577, 7.232, 19.397], [8.407, 7.495, 22.673], [0.438, 2.331, 19.468], [0.436, 9.189, 19.407], [7.154, 9.045, 20.156], [0.76, 9.24, 24.689], [7.194, 5.941, 20.312], [9.322, 2.218, 20.858], [6.104, 3.877, 17.08], [0.622, 6.046, 17.202], [8.198, 10.032, 16.077], [6.86, 1.705, 14.561], [4.852, 4.663, 14.896], [5.939, 9.304, 17.609], [5.514, 5.562, 18.77], [0.21, 3.856, 16.178], [6.791, 0.971, 19.173], [2.947, 0.889, 16.42], [6.627, 3.517, 19.696], [2.209, -0.16, 13.202], [0.674, 8.462, 14.091], [3.326, 7.835, 13.654], [7.227, 7.633, 11.337], [1.339, 0.485, 19.393], [7.414, 4.622, 14.916], [9.295, 7.589, 15.758]]}, "run_times": ["melt and quench of 2 cells with the learned potential PET-MAD, 64 runs (162 atoms): 2,928 to 5,736 s each on 4 vCPUs (AMD EPYC, Intel Xeon).", "r²SCAN relaxation, 128 runs (162 atoms): 255 to 2,929 s each on 16 vCPUs (AMD EPYC, Intel Xeon).", "HSE06 single point, 4 runs (162 atoms): 498 to 577 s each on 16 vCPUs (AMD EPYC)."]}